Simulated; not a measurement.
{"formula": "CaTeF6", "space_group": "C2/m", "property": "refractive index and optical absorption", "method": {"name": "r²SCAN by independent particles, moved to HSE06's gap, without excitons, local fields, phonons or spin–orbit coupling", "program": "dft", "known_error": "In our tests on 54 crystals with direct gaps over 1.2 eV, it missed the refractive index measured below the gap by 3% on average, while Abbe numbers were about a quarter too high, and absorption near the edge was often only half the measured."}, "notes": ["The onsets rest on HSE06's gap, which is too narrow in such halides, and leave out excitons, which lower a real edge and so take back part of that error. In our tests on five, that gap lay from 1.5 eV under the measured edge of absorption to 0.3 above it.", "Coordinates of k are in the reciprocal axes of the conventional cell.", "The remaining notes are on the crystal's structure and ground state.", "The gap of a halide in r²SCAN is typically 25 to 35% too narrow, by our tests.", "With spin–orbit coupling a gap in r²SCAN is usually too narrow, so it needn't be nearer the real one than the gap without."], "caution": "Some of these results are doubtful; see the notes after them.", "structure": {"cell": {"a": 10.388, "b": 6.126, "c": 5.994, "beta": 125.23}, "sites": [["Ca", "2a", 0, 0, 0], ["Te", "2d", 0, 0.5, 0.5], ["F", "4i", 0.2607, 0, 0.3346], ["F", "8j", 0.0369, 0.2603, 0.7763]], "relaxed_in": "r²SCAN", "starting_structure": "a calculated one from the Alexandria database"}, "values": {"refractive_index_at_long_wavelengths": 1.52, "electronic_permittivity": 2.32, "refractive_index_at_589_nm": 1.55, "birefringence_at_long_wavelengths": 0.001, "birefringence_at_589_nm": 0.001, "abbe_number": 30, "onset_of_direct_absorption_at_1_per_μm_eV": 5.76, "onset_above_band_gap_eV": 0.02, "onset_of_direct_absorption_at_10_per_μm_eV": 5.85, "direct_absorption_at_589_nm_per_μm": 0, "efficiency_of_an_ideal_solar_cell_0.5_μm_thick_by_direct_absorption_percent": 0.0}, "ground_state": {"method": "r²SCAN", "program": "dft", "energy_above_hull_meV_per_atom": 104, "magnetic_order": "none"}, "notes_on_the_results": {"notes": ["Every transition is moved up by 0.89 eV, which makes the least direct gap 5.76 eV, as in HSE06. That is also its band gap, to within 0.02 eV.", "The transition across r²SCAN's least direct gap, at the zone-boundary point k = (0, 0, 0.5), is allowed: its Kane energy 2|p|²/m is 1.65 eV, as a mean over polarisations.", "Up to 13 eV, the mean ε₂, smoothed by 0.1 eV, has 5 peaks, of which the lowest in energy and the most prominent are 7.1 at 6.3 eV, 2.6 at 9.1 eV, 5.1 at 10.3 eV and 1.2 at 12.1 eV.", "Spin–orbit coupling, which is left out, narrows the least direct gap by 0.34 eV, and may move the onsets by as much.", "The remaining notes are on the crystal's structure and ground state.", "The crystal's relaxation moved far from the starting structure."]}, "run_times": {"this_property": ["HSE06 single point with band energies (8 atoms, 36 k-points, bands at 5 k-points): 10 s on 16 vCPUs (AMD EPYC).", "r²SCAN single point with independent-particle optics (8 atoms, 5×5×5 k-mesh, 70 bands, k·p interpolation between the k-points): 29 s on 4 vCPUs (AMD EPYC).", "r²SCAN single point with independent-particle optics (8 atoms, 5×5×5 k-mesh, 1 k-point for the optics, 24 empty bands): 11 s on 4 vCPUs (AMD EPYC).", "Together these used 5.3 vCPU-minutes."]}}